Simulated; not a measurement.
{"formula": "BaCe2FeS5", "space_group": "I4/mcm", "property": "band gap", "method": {"name": "HSE06, without phonons or spin–orbit coupling", "program": "dft", "known_error": "In our tests on 44 magnetic insulators of 3d metals, HSE06 missed the measured gap, mostly an edge of absorption, by 0.7 eV on average, and was usually too wide."}, "notes": ["The least direct gap is taken within one spin.", "HSE06 can open a false gap in a magnetic chalcogenide, pnictide or intermetallic compound of V, Cr, Fe, Co or Ni that is really a metal, or make a real gap far too wide: in one of our tests three times the measured one.", "Coordinates of k are in the reciprocal axes of the conventional cell.", "The remaining notes are on the crystal's structure and ground state.", "r²SCAN leaves the 4f electron of trivalent Ce at the Fermi level, which can make an insulator a metal. A partly filled 4f shell has several states in r²SCAN, and a calculation can end in one that is up to 0.1 eV per atom above the lowest.", "r²SCAN can choose the wrong magnetic order, or give one to a crystal that really has none."], "caution": "The crystal's structure or ground state is in some doubt; see the notes after the results.", "values": {"band_gap_eV": 1.99, "gap_type": "between opposite spins", "valence_top_at": "Γ", "conduction_bottom_at": "zone-boundary point k = (0, 0, 1)", "least_direct_gap_eV": 2.28, "least_direct_gap_at": "Γ"}, "structure": {"cell": {"a": 7.925, "c": 13.558}, "sites": [["Ba", "4a", 0, 0, 0.25], ["Ce", "8h", 0.1622, 0.6622, 0], ["Fe", "4b", 0, 0.5, 0.25], ["S", "4c", 0, 0, 0], ["S", "16l", 0.149, 0.649, 0.3638]], "relaxed_in": "r²SCAN", "starting_structure": "a calculated one from the Materials Project"}, "ground_state": {"method": "r²SCAN", "program": "dft", "energy_above_hull_meV_per_atom": 6, "band_gap_eV": 0.35, "magnetic_order": "ferromagnetic", "kind_of_order_is_decided_in_this_method": false}, "notes_on_the_results": {"notes": ["The valence top is in the minority spin, and the conduction bottom in the other.", "HSE06's result is from a start with the d or f orbitals filled another way.", "From the usual start a spin shrank or turned over, and the run ended 3 meV per atom higher, with no atom moved.", "The remaining notes are on the crystal's structure and ground state.", "The magnetic order is undecided, since an order that lay near or below parallel spins in rougher runs has no final run on this structure.", "A distortion to a lower symmetry shifts atoms by up to 0.05 Å, which is averaged out in the structure that is given."]}, "run_times": {"this_property": ["HSE06 single point with band energies, 2 runs (18 atoms, 16 k-points, bands at 8 k-points, spin-polarised): 57 to 83 min each on 16 vCPUs (AMD EPYC).", "PBEsol+U single point, with its SCF unconverged (18 atoms, 8 k-points, spin-polarised): 3.6 min on 16 vCPUs (AMD EPYC).", "PBEsol+U single point, with its SCF unconverged (18 atoms, 8 k-points, spin-polarised): 9.1 min on 4 vCPUs (AMD EPYC).", "PBEsol+U single point, 2 runs (18 atoms, 8 k-points, spin-polarised): 3.9 to 12 min each on 4 vCPUs (AMD EPYC).", "PBEsol+U search for the lowest filling of the orbitals (18 atoms, 8 k-points, spin-polarised, light settings): 14 min on 4 vCPUs (AMD EPYC).", "Together these used 41 vCPU-hours."]}}